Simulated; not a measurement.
{"material": "amorphous Ge₁₄S₅₀Se₃₆", "nominal_atomic_percent": {"Ge": 14.0, "S": 50.0, "Se": 36.0}, "how_its_cells_were_made": "A learned potential (a NEP) cooled 6 melts of about 100 atoms (starting temperature 1200 K) at 0.7 K/ps, under 0.3 GPa, and another, PET-MAD, annealed them. VASP, in r²SCAN+rVV10 without spin, then relaxed each glass's atoms and volume at 0 K. The melts were cooled under a load, which was chosen to bring six trial glasses near their measured densities. So fast a quench leaves more disorder than a real glass has, and the composition may really crystallise or unmix.", "cell": "Number 3 of 6. One cell's values scatter about the glass's.", "atoms_in_the_cell": {"Ge": 14, "S": 50, "Se": 36}, "structure": {"method": "A learned potential's quench, last relaxed in r²SCAN+rVV10 by our DFT code.", "cubic_cell_side_angstrom": 14.139, "positions_angstrom": {"Ge": [[0.19, 11.07, 7.29], [5.23, 8.37, 3.09], [7.2, 13.12, 9.31], [1.01, 3.55, 0.07], [9.4, 2.54, 5.42], [6.37, 2.09, 7.51], [11.06, 12.11, 7.39], [12.98, 1.73, 4.71], [3.8, 1.35, 0.23], [11.23, 4.6, 7.62], [8.0, 2.34, 13.82], [3.93, 3.63, 8.45], [13.02, 10.28, 1.7], [2.48, 10.09, 4.73]], "S": [[13.78, 3.15, 9.35], [13.04, 12.73, 6.56], [1.86, 4.56, 11.23], [4.46, 3.26, 1.16], [11.11, 1.13, 5.87], [10.8, 6.53, 8.68], [8.35, 7.39, 2.07], [9.1, 12.11, 9.97], [1.22, 0.34, 9.93], [2.5, 8.43, 8.84], [7.17, 1.25, 1.48], [2.3, 5.09, 13.15], [10.29, 1.62, 2.46], [3.17, 3.15, 4.56], [9.2, 0.87, 12.57], [13.97, 3.46, 5.73], [1.6, 10.51, 13.14], [2.82, 12.12, 12.73], [5.5, 10.64, 8.18], [11.75, 2.96, 9.06], [13.06, 7.32, 12.86], [4.39, 11.21, 9.79], [6.12, 12.47, 7.44], [10.65, 13.26, 9.27], [13.84, 13.13, 10.28], [4.18, 1.57, 7.54], [2.09, 10.9, 2.67], [3.8, 8.04, 1.39], [1.63, 7.97, 10.63], [5.24, 0.91, 12.66], [6.4, 8.28, 13.24], [11.15, 10.09, 2.93], [8.39, 10.44, 6.07], [4.71, 9.92, 4.61], [5.55, 6.35, 4.07], [9.62, 3.36, 3.34], [5.97, 2.61, 2.45], [2.31, 1.6, 3.63], [8.01, 4.93, 10.61], [12.96, 5.96, 11.34], [9.15, 4.17, 6.91], [1.67, 1.5, 13.65], [0.27, 11.83, 2.62], [4.32, 12.2, 14.13], [14.14, 8.31, 1.88], [2.58, 5.17, 7.48], [11.05, 0.45, 13.36], [12.79, 7.34, 3.04], [0.58, 1.57, 8.39], [6.22, 2.7, 12.47]], "Se": [[13.61, 8.96, 6.41], [9.71, 4.64, 11.93], [11.62, 6.01, 1.62], [9.46, 12.34, 5.63], [1.46, 8.08, 5.41], [9.09, 6.65, 4.05], [10.09, 11.25, 14.07], [5.28, 6.79, 0.28], [3.72, 13.57, 1.64], [6.01, 12.03, 11.08], [9.98, 8.96, 6.13], [3.89, 6.88, 8.12], [7.34, 9.28, 2.42], [12.82, 7.06, 9.41], [5.81, 7.84, 11.13], [2.45, 5.07, 3.42], [10.19, 11.94, 2.16], [2.65, 8.66, 12.48], [0.3, 11.08, 9.69], [12.6, 5.18, 5.78], [12.42, 11.2, 13.69], [0.59, 4.31, 2.34], [11.11, 9.84, 8.07], [7.65, 1.29, 9.33], [12.54, 1.62, 12.24], [6.12, 4.41, 7.96], [7.29, 1.42, 5.43], [7.17, 7.08, 5.37], [8.89, 4.51, 0.01], [12.49, 1.88, 2.4], [7.82, 7.13, 10.19], [0.9, 0.48, 4.99], [11.16, 7.51, 14.04], [3.29, 2.96, 10.63], [12.86, 3.61, 13.49], [2.32, 11.67, 6.48]]}}, "density": {"method": "The volume that VASP's r²SCAN+rVV10 gave after the learned potential's quench.", "known_error": "It was about 4% under the measured density in 32 chalcogenide glasses and films.", "g_per_cm3": 3.21}, "thermal_conductivity": {"method": "Calculated by the harmonic theory of Allen and Feldman, in r²SCAN+rVV10 without spin, by our plane-wave PAW DFT code. That relaxed the cell's atoms again at its volume, to 0.003 eV/Å, and found its force constants by perturbation theory, at 300 eV and Γ. They were interpolated to 4×4×4 wavevectors, with the long-ranged forces of the Born charges. A mode's diffusivity sums its couplings to the others by the heat flux, and we gave that sum's delta function a Gaussian's standard deviation of 0.51 meV, which is four spacings of the lower half of the modes. The modes have Bose–Einstein statistics, and the structure is frozen at every temperature. Anharmonicity, the long free paths of sound waves, any electrons' heat and a film's interfaces are left out.", "known_error": "It usually reads low, and it failed its check on changes. For about 35 chalcogenide glasses and films at room temperature, it gave a median of about 0.75 of the measured value, and 0.6 to 1.15 for eight in ten. Most bulk selenides read about 0.7, as did Ge₂Sb₂Te₅, the best-measured film, while one laboratory's films and two Te-rich glasses mostly read high. It followed the changes among bulk Ge–Ga–Se glasses, but among like tellurides it did worse than assuming none. Other temperatures are unchecked, and many such glasses soften or crystallise below 600 K.", "at_300_k_w_per_m_k": 0.137, "along_x_y_and_z_at_300_k_w_per_m_k": [0.167, 0.122, 0.123], "by_temperature_w_per_m_k": {"100 K": 0.124, "150 K": 0.131, "200 K": 0.134, "250 K": 0.136, "300 K": 0.137, "400 K": 0.138, "500 K": 0.139, "600 K": 0.139}}, "dielectric_response": {"method": "Perturbation theory in r²SCAN+rVV10 by our DFT code, on one shifted k-point, with the ions' part from the harmonic modes at Γ. One soft mode can dominate that part in a cell.", "known_error": "These weren't checked against measurements, and defect levels in a quenched cell's gap can inflate them. In 99 chalcogenide cells the electronic constant was a median 6% above that of a method in VASP, and the static one 9%.", "electronic_dielectric_constant": 5.47, "static_dielectric_constant": 6.58, "mean_born_charges_e": {"Ge": 2.37, "S": -0.46, "Se": -0.28}}, "run_times": ["r²SCAN+rVV10 relaxation, perturbation theory with a field and Allen–Feldman sums in our DFT code (100 atoms): 809 s on 16 vCPUs (AMD EPYC)."]}